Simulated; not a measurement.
{"material": "rutile TiO₂ with 1 Ga for Ti and 1 interstitial Li in 16 formula units, in the lowest arrangement found, stress-free", "wanted": "its permittivity, soft modes and gap, as a capacitor's dielectric", "series": ["rutile TiO₂ with 1 M for Ti and 1 interstitial Li in 16 formula units, in the lowest arrangement found, stress-free: M changes", "rutile TiO₂ with 1 Ga for Ti in 16 formula units, made neutral, in the lowest arrangement found, stress-free: what makes it neutral changes", "rutile TiO₂ with n times 1 Ga for Ti and 1 interstitial Li, in the lowest arrangement found, stress-free: the share changes"], "method": "Plane-wave PAW DFT in VASP 6.6.1 (a patched build, r10), at 0 K and without spin, in a neutral periodic cell, Ti₁₅GaLiO₃₂. It has a cutoff of 600 eV, mostly the GW potentials, a correction for Pulay stress, and 8 k-points, moved a quarter of a step off Γ. The learned potential PET-MAD relaxed all 5 distinct arrangements of the added and missing atoms. It then searched for distortions from 184 shaken starts, and PBEsol relaxed its lowest 4 minima and went on from the lowest. The arrangements had two searches, of which the second and longer favoured symmetric ones, and replaced the first only if PBEsol put it 3 meV per formula unit lower. Each functional relaxed the atoms and the lattice itself, and went on downhill wherever a vibration at Γ was unstable, alone or with a strain, whose stiffness was taken from the learned potential. So only distortions with this cell's period were tried. Force constants are by central differences: along all 144 directions in PBEsol, and along the soft and polar ones (15 in r²SCAN+rVV10 and 19 in the LDA) in the others, with PBEsol's between the rest. Optical permittivities and Born charges are by perturbation theory, which VASP doesn't have for meta-GGAs. So each permittivity that is labelled r²SCAN+rVV10 has that functional's structure and forces, but PBEsol's optical part and Born charges on that structure. For fields of 1 MV/cm, the atoms are relaxed at fixed strain under the field's forces on their zero-field Born charges, with the symmetry that the field leaves. Gaps are on a finer mesh through Γ. A hybrid's is for the r²SCAN+rVV10 structure, as PBEsol's gap there plus the hybrid's change from it on a coarse mesh. The dielectric-dependent hybrid is PBE0 with its share of exact exchange set to 1 over PBEsol's mean optical permittivity there. In r²SCAN+rVV10 the force on an atom of Ga has a numerical ripple as it crosses the real-space grid. That was measured by sliding the whole crystal rigidly, at one k-point, and taken off the force constants, though some of it remains in the structure and in the values in a field. ", "definitions": "Permittivities are relative and at fixed strain, for one domain with classical ions at 0 K, and have no part from moving walls, hopping defects or carriers. a, b and c are the conventional axes of the ideal rutile structure, as this cell deforms them. Where it shears them, values along a, b and c are along the three perpendicular directions that lie nearest to them. A mean is a third of the trace. A numerical range is for every force constant being 0.1 eV/Å² stiffer or softer, and a permittivity is given as over a value where a direction that carries a dipole is too flat to resolve. The permittivity between two fields is the change in electric displacement over the change in field, each applied to the relaxed cell. An axis's soft mode is the lowest transverse vibration that gives at least a tenth of the ions' permittivity along it, or else the one that gives most. Where several give about a tenth, a slight change in the forces can change which that is. A negative frequency is an imaginary one. A polar distortion is one that allows a polarisation which the ions on their ideal sites wouldn't, and may be only a dopant's off-centring. Shifts are from the nearest ideal sites, less the anions' mean shift. Their polarisation has no part from the electrons, and includes that of the atoms that move around a dopant or vacancy, which isn't ferroelectricity. Space groups hold within 0.012 Å, and coordinations are Hoppe's effective ones. A cell's framework is the bonds of the cations on Ti's sites, up to 1.3 times each one's mean length. The cell counts as its phase while it keeps most of the ideal framework's bonds, gains few others, and keeps roughly its shape, so it may be tilted, distorted, or rebuilt around a dopant.", "known_errors": ["Against measurements, where the first method is judged by marks that were set beforehand. In these checks alone, a cell with any polar distortion counts as having a 1/ε of 0, since none of the measured crystals is ferroelectric.", "1/ε of rutile, anatase, SnO₂ and GeO₂ at room temperature, in r²SCAN+rVV10, PBEsol and the LDA: 7 values are off by a mean 27%, 31% and 21%, or with signs −23%, −31% and −19% (mark 20%). That misses.", "1/ε of rutile, titanates and BaZrO₃ under 50 K, in r²SCAN+rVV10, PBEsol and the LDA: 6 values are off by a mean 32%, 49% and 31%, or with signs −27%, −49% and −2.7% (mark 20%). That misses.", "1/ε between undoped oxides or their axes, in r²SCAN+rVV10, PBEsol and the LDA: 20 changes are off by 23%, 24% and 26% of their mean size (mark 50%); the sign is right in 20, 20 and 20 of 20 (mark 80%). That passes. Scored again afterwards, with each polar cell's own permittivity: 20 changes are off by 24%, 26% and 26% of their mean size; the sign is right in 20, 19 and 20 of 20.", "1/ε with doping or alloying, in rutile, perovskites and MgO, where Al in rutile has only a sign, in r²SCAN+rVV10, PBEsol and the LDA: 7 changes are off by 132%, 122% and 136% of their mean size (mark 50%); the sign is right in 8, 5 and 7 of 10 (mark 80%). That misses. Scored again afterwards, with each polar cell's own permittivity: 7 changes are off by 62%, 72% and 63% of their mean size; the sign is right in 8, 6 and 7 of 10.", "SrTiO₃'s permittivity between ±1 MV/cm at room temperature, from a fit that is probably extrapolated, and which of two directions in rutile a field lowers more, in r²SCAN+rVV10, PBEsol and the LDA: 1 value is off by 39%, 54% and 17%, or with signs 39%, 54% and 17% (mark 30%); the sign is right in 1, 1 and 1 of 1 (mark 100%). That misses.", "Undoped oxides' soft modes at room temperature, in r²SCAN+rVV10, PBEsol and the LDA: 11 values are off by a mean 17%, 27% and 15%, or with signs −14%, −27% and −9% (mark 15%). That misses.", "Undoped oxides' lattice constants at room temperature, in r²SCAN+rVV10, PBEsol and the LDA: 12 values are off by a mean 0.2%, 0.3% and 1.2%, or with signs −0.2%, −0.3% and −1.2% (mark 0.5%). That passes.", "Undoped oxides' optical permittivity, which for the first method is PBEsol's on its structure, in r²SCAN+rVV10, PBEsol and the LDA: 7 values are off by a mean 15%, 16% and 15%, or with signs 15%, 16% and 15% (mark 10%). That misses.", "Undoped oxides' gaps, mostly optical ones, in HSE06, the dielectric-dependent hybrid, r²SCAN+rVV10, PBEsol and the LDA: 18 values are off by a mean 8%, 6%, 29%, 42% and 40%, or with signs −2.6%, 3.0%, −29%, −42% and −40% (mark 10%); 11 changes are off by 38%, 20%, 38%, 48% and 43% of their mean size (mark 50%); the sign is right in 10, 11, 10, 9 and 10 of 11 (mark 80%). That passes.", "Undoped rutile TiO₂ is much too soft here. Its permittivity in r²SCAN+rVV10 is about 270 along a and 440 along c, against a measured 90 and 167 at room temperature, and 115 and 251 at 4 K (Samara and Peercy). So it probably turns polar too readily with strain or dopants. In PBEsol even the stress-free crystal distorts, by its vibration at (½, ½, ¼), which the real one doesn't.", "A ferroelectric cell's permittivity is that of one frozen domain. So a dopant or strain that makes it more polar can lower it here, and yet raise it at room temperature, by bringing the Curie point nearer. No such permittivity has a check against measurements.", "A finer k-mesh moved a soft mode's force constant by up to 0.1 eV/Å² in rutile, anatase and SrTiO₃, which is about 3% of a permittivity of 100, and 30% of one of 1,000. Equivalent axes can differ by as much. Four cases were repeated whole on finer meshes, which moved their gaps by under 1%.", "In the first 63 repeats in Quantum ESPRESSO, with other potentials, PBEsol's 1/ε differed by a median 3%. Soft crystals differed more: KTaO₃'s permittivity was about 330 here and 2,500 there, and BaO's 109 and 75.", "A doped cell is one arrangement, and not an average over them. So the arrangement, and the cell's shape, can decide the sign of a change, and of a trend with the share.", "The learned potential slightly favours polar forms. Of the first 135 cells that were searched again from another seed, two ended lower, by 1 and 4 meV per formula unit. "], "static_permittivity_along_a_b_c": {"r²SCAN+rVV10": [87.9, 92.2, 139], "PBEsol": [96.3, 102, 170], "LDA": [84.3, 91.2, 137]}, "mean_static_permittivity": {"r²SCAN+rVV10": 107, "PBEsol": 123, "LDA": 104}, "principal_static_permittivities": {"r²SCAN+rVV10": [81.9, 98.1, 139], "PBEsol": [88.7, 110, 170], "LDA": [79.6, 95.9, 137]}, "optical_permittivity_along_a_b_c": {"PBEsol on the r²SCAN+rVV10 structure": [6.67, 6.67, 8.05], "PBEsol": [6.58, 6.57, 8.0], "LDA": [6.78, 6.79, 8.14]}, "along c (the most polarisable axis in PBEsol)": {"static_permittivity's_numerical_range": {"r²SCAN+rVV10": [134, 145], "PBEsol": [162, 179], "LDA": [133, 142]}, "permittivity_between_fields_of_±1_MV_per_cm": {"r²SCAN+rVV10": 137, "PBEsol": 165, "LDA": 135}, "polarisation_gained_in_each_field_uC_per_cm2": {"r²SCAN+rVV10": [12.05, 12.05], "PBEsol": [14.55, 14.55], "LDA": [11.88, 11.88]}, "energy_stored_in_each_field_J_per_cm3": {"r²SCAN+rVV10": [5.97, 5.97], "PBEsol": [7.18, 7.18], "LDA": [5.91, 5.91]}}, "soft_mode_along_a_b_c_per_cm": {"r²SCAN+rVV10": [102, 82, 96], "PBEsol": [97, 77, 87], "LDA": [131, 82, 101]}, "its_share_of_the_ions'_permittivity": {"r²SCAN+rVV10": [0.11, 0.17, 0.2], "PBEsol": [0.15, 0.22, 0.24], "LDA": [0.17, 0.14, 0.16]}, "the_cell's_lowest_and_highest_optical_vibration_per_cm": {"PBEsol": [77, 812]}, "gap_eV": {"r²SCAN+rVV10": 2.33, "PBEsol": 1.99, "LDA": 1.94, "HSE06": 3.52, "dielectric-dependent hybrid": 3.24}, "dielectric-dependent_hybrid's_share_of_exact_exchange": 0.14, "space_group": {"r²SCAN+rVV10": "Cm, barely polar", "PBEsol": "Cm, whose arrangement is itself polar", "LDA": "Cm, whose arrangement is itself polar"}, "a_b_c_A": {"r²SCAN+rVV10": [4.58, 4.645, 2.946], "PBEsol": [4.594, 4.655, 2.936], "LDA": [4.541, 4.607, 2.916]}, "angles_deg": {"r²SCAN+rVV10": [90.0, 90.0, 89.6], "PBEsol": [90.0, 90.0, 89.6], "LDA": [90.0, 90.0, 89.7]}, "volume_per_formula_unit_A3": {"r²SCAN+rVV10": 31.33, "PBEsol": 31.39, "LDA": 30.5}, "mean_polar_shift_of_Ti_along_a_b_c_A": {"r²SCAN+rVV10": [-0.005, -0.001, 0.0], "PBEsol": [-0.004, 0.004, 0.0], "LDA": [-0.007, -0.004, 0.0]}, "polarisation_of_the_ions'_shifts_by_formal_charges_uC_per_cm2": {"r²SCAN+rVV10": 0.9, "PBEsol": 1.0, "LDA": 1.5}, "what_explains_them_in_r²SCAN+rVV10": {"by_element": {"Ti": {"mean_bond_A": 1.946, "shortest_bond_A": 1.81, "coordination": 5.7, "largest_shift_A": 0.27, "mean_PBEsol_born_charge_along_a_b_c_e": [5.71, 5.8, 7.22]}, "Ga": {"mean_bond_A": 1.972, "shortest_bond_A": 1.969, "coordination": 6.0, "largest_shift_A": 0.01, "mean_PBEsol_born_charge_along_a_b_c_e": [4.23, 4.03, 4.05]}, "O": {"largest_shift_A": 0.15, "mean_PBEsol_born_charge_along_a_b_c_e": [-2.85, -2.88, -3.54]}, "Li": {"mean_bond_A": 1.943, "shortest_bond_A": 1.818, "coordination": 5.0, "largest_shift_A": 0.04, "mean_PBEsol_born_charge_along_a_b_c_e": [1.21, 1.03, 1.13]}}, "framework's_bonds": {"ideal": 96, "lost": 0, "new": 0}, "valence_edge": {"over_the_mean_potential_at_the_oxygen_cores_eV": 122.7, "elements'_shares": {"O": 0.98}}, "conduction_edge": {"over_the_mean_potential_at_the_oxygen_cores_eV": 125.03, "elements'_shares": {"Ti": 0.94, "O": 0.06}}}, "changes": {"from": "rutile TiO₂, stress-free", "1000 over the mean static permittivity": {"r²SCAN+rVV10": 6.3, "PBEsol": 6.0, "LDA": 5.5, "methods_agree_on_the_sign": "yes"}, "the permittivity between fields of ±1 MV/cm along the most polarisable axis": {"r²SCAN+rVV10": -167.0, "PBEsol": -250.0, "LDA": -137.0, "methods_agree_on_the_sign": "yes"}, "the gap, in eV": {"r²SCAN+rVV10": 0.12, "PBEsol": 0.12, "LDA": 0.1, "HSE06": 0.12, "dielectric-dependent hybrid": 0.24, "methods_agree_on_the_sign": "yes"}}, "r²SCAN+rVV10_structure": {"cell_A": [[4.595, 4.66, 5.892], [4.595, 4.66, -5.892], [-4.565, 4.63, -5.892]], "fractional_positions": {"Ti": "0.1221 0.3493 0.0228; 0.9934 0.0021 0.9874; 0.3799 0.1371 0.0022; 0.1301 0.9039 0.4762; 0.9824 0.4873 0.4957; 0.3579 0.6243 0.4989; 0.2593 0.2557 0.5089; 0.5146 0.0004 0.5089; 0.8732 0.1090 0.4989; 0.2643 0.7525 0.0095; 0.6240 0.8725 0.0016; 0.5120 0.5049 0.0095; 0.8893 0.6277 0.0022; 0.7395 0.2559 0.9874; 0.7330 0.7367 0.4957", "Ga": "0.6248 0.3742 0.5007", "O": "0.0911 0.1079 0.4918; 0.2200 0.2763 0.6958; 0.4705 0.0233 0.6973; 0.0333 0.4790 0.3029; 0.0950 0.5976 0.9846; 0.2787 0.2210 0.3078; 0.1590 0.1435 0.0078; 0.3322 0.3605 0.9846; 0.5955 0.1007 0.9930; 0.0305 0.9733 0.8053; 0.2899 0.7307 0.8092; 0.1558 0.6544 0.5155; 0.3497 0.8493 0.4918; 0.5286 0.4752 0.8053; 0.2157 0.7719 0.1954; 0.4035 0.3984 0.5075; 0.5897 0.6035 0.4917; 0.7804 0.2259 0.8045; 0.4713 0.5245 0.1968; 0.6559 0.1460 0.5075; 0.8452 0.3480 0.4917; 0.7173 0.2703 0.1954; 0.9719 0.0308 0.1911; 0.7221 0.7742 0.6958; 0.9604 0.5178 0.6926; 0.5319 0.9804 0.3029; 0.4060 0.9019 0.0076; 0.7769 0.7250 0.3019; 0.6594 0.6484 0.0076; 0.8437 0.8524 0.9930; 0.9013 0.4012 0.0078; 0.9199 0.8904 0.5155", "Li": "0.1225 0.6280 0.7445"}}, "run_times": ["a search with the learned potential PET-MAD, 2 runs (49 atoms): 244 to 277 s each on 16 vCPUs (AMD EPYC, Intel Xeon).", "a search with the learned potential PET-MAD, 2 runs (49 atoms): 281 to 537 s each on 32 vCPUs (AMD EPYC, Intel Xeon).", "PBEsol relaxation in VASP, 13 runs (49 atoms): 268 to 1,330 s each on 32 vCPUs (AMD EPYC, Intel Xeon).", "PBEsol forces on displaced atoms in VASP, 21 runs (49 atoms): 1,511 to 4,640 s each on 32 vCPUs (AMD EPYC, Intel Xeon).", "r²SCAN+rVV10 relaxation in VASP, 4 runs (49 atoms): 932 to 2,494 s each on 32 vCPUs (AMD EPYC, Intel Xeon).", "PBEsol permittivity and Born charges by perturbation theory in VASP, 3 runs (49 atoms): 1,638 to 4,219 s each on 32 vCPUs (AMD EPYC).", "r²SCAN+rVV10 forces on displaced atoms in VASP, 10 runs (49 atoms): 1,152 to 2,341 s each on 32 vCPUs (AMD EPYC, Intel Xeon).", "r²SCAN+rVV10 forces on a crystal that slides across the grid in VASP, 2 runs (49 atoms): 2,544 to 3,294 s each on 16 vCPUs (AMD EPYC, Intel Xeon).", "r²SCAN+rVV10 relaxation under constant forces in VASP, 2 runs (49 atoms): 1,479 to 2,822 s each on 32 vCPUs (AMD EPYC).", "r²SCAN+rVV10 levels on a fine mesh in VASP (49 atoms): 1,542 s on 32 vCPUs (AMD EPYC).", "PBEsol relaxation under constant forces in VASP (49 atoms): 635 s on 32 vCPUs (Intel Xeon).", "PBEsol levels on a fine mesh in VASP, 3 runs (49 atoms): 974 to 1,113 s each on 32 vCPUs (AMD EPYC).", "LDA relaxation in VASP, 2 runs (49 atoms): 482 to 957 s each on 32 vCPUs (AMD EPYC).", "LDA forces on displaced atoms in VASP, 10 runs (49 atoms): 257 to 2,032 s each on 32 vCPUs (AMD EPYC, Intel Xeon).", "LDA permittivity and Born charges by perturbation theory in VASP (49 atoms): 3,024 s on 32 vCPUs (AMD EPYC).", "LDA relaxation under constant forces in VASP (49 atoms): 556 s on 32 vCPUs (AMD EPYC).", "LDA levels on a fine mesh in VASP (49 atoms): 1,121 s on 32 vCPUs (AMD EPYC).", "HSE06 single point in VASP, 2 runs (49 atoms): 1,990 to 2,330 s each on 32 vCPUs (AMD EPYC).", "dielectric-dependent hybrid single point in VASP (49 atoms): 1,760 s on 32 vCPUs (AMD EPYC)."]}